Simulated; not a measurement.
{"formula": "MnCo2Al4", "space_group": "R-3m", "property": "altermagnetism and spin splitting", "method": {"name": "r²SCAN", "program": "dft", "known_error": "Its classing of a given order agreed with a second analysis for all 137 antiferromagnets in our tests, so it is as sure as the calculated order and structure."}, "notes": ["The remaining notes are on the crystal's structure and ground state.", "r²SCAN puts the magnetic metals Cr, Fe and Co too low in energy beside many of their compounds, so one that has been made can seem unstable, most of all where that element is among its competing phases.", "r²SCAN can give a metal moments that are too large, or that the real one lacks, and can choose the wrong order."], "values": {"is_altermagnet": false, "largest_spin_moment_within_a_sphere_μB": 3.17}, "structure": {"cell": {"a": 4.072, "c": 19.347}, "sites": [["Mn", "3a", 0, 0, 0], ["Co", "6c", 0, 0, 0.2584], ["Al", "6c", 0, 0, 0.1326], ["Al", "6c", 0, 0, 0.3897]], "relaxed_in": "r²SCAN", "starting_structure": "a calculated one from the Alexandria database"}, "ground_state": {"method": "r²SCAN", "program": "dft", "energy_above_hull_meV_per_atom": 21, "magnetic_order": "antiferromagnetic"}, "notes_on_the_results": {"notes": ["In the calculated order, spins are parallel out to 4.07 Å, and opposed in all of the Mn–Mn pairs at 6.86 Å and in none at 7.05 Å. The real crystal's pattern can be another.", "It isn't an altermagnet, since a translation takes one spin's atoms to the other's, which makes the two spins' bands the same at every k-point. None of the orders that were searched is one."]}}